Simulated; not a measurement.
{"formula": "CuZn2GaSe4", "space_group": "I-42m", "property": "elastic stiffness", "method": {"name": "r²SCAN, from the stresses under strains of about 1% with the atoms relaxed, at 0 K", "program": "dft", "known_error": "In our tests of r²SCAN on semiconductors and insulators without moments, the bulk modulus was typically 6% from the measured one (167 crystals), and the shear modulus 4%, mostly too high (57)."}, "notes": ["The constants are the independent ones, in Voigt's notation, with x along a and y in the plane of a and b.", "The first three moduli are a polycrystal's, as Hill's means of Reuss's and Voigt's bounds, and they give the sound speeds and the Debye temperature. The hydrostatic bulk modulus is a single crystal's, in the limit of zero pressure. The minimum conductivity is Cahill's estimate of what vibrations alone would carry in the same solid fully disordered, at high temperature, and isn't the crystal's.", "An elastically stable crystal can still have unstable vibrations.", "The remaining notes are on the crystal's structure and ground state.", "r²SCAN puts Cu's and Ag's filled d levels too high, so such a compound's gap is typically 0.6 to 1.1 eV too narrow, and can close."], "values": {"bulk_modulus_GPa": 67.4, "shear_modulus_GPa": 31.1, "young_modulus_GPa": 80.8, "poisson_ratio": 0.3, "elastically_stable": true, "elastic_constants_GPa": {"C11": 93.0, "C12": 54.2, "C13": 54.6, "C33": 93.5, "C44": 42.6, "C66": 43.0}, "density_g_per_cm3": 5.41, "hydrostatic_bulk_modulus_GPa": 67.4, "bulk_modulus_bounds_GPa": [67.4, 67.4], "shear_modulus_bounds_GPa": [28.8, 33.4], "universal_anisotropy_index": 0.8, "bulk_over_shear_modulus": 2.17, "young_moduli_along_x_y_z_GPa": [53.0, 53.0, 53.0], "linear_compressibilities_along_x_y_z_per_TPa": [4.99, 4.99, 4.87], "longitudinal_sound_speed_km_per_s": 4.49, "transverse_sound_speed_km_per_s": 2.4, "mean_sound_speed_km_per_s": 2.68, "debye_temperature_K": 283, "minimum_lattice_thermal_conductivity_W_per_m_K": 0.65}, "structure": {"cell": {"a": 5.64, "c": 11.201}, "sites": [["Cu", "2a", 0, 0, 0], ["Zn", "4d", 0, 0.5, 0.25], ["Ga", "2b", 0, 0, 0.5], ["Se", "8i", 0.2492, 0.2492, 0.1225]], "relaxed_in": "r²SCAN", "starting_structure": "a calculated one from the Materials Project"}, "ground_state": {"method": "r²SCAN", "program": "dft", "energy_above_hull_meV_per_atom": 4, "magnetic_order": "none"}, "run_times": {"this_property": ["r²SCAN relaxation in a fixed cell for the elastic constants, 2 runs (8 atoms, 5×5×5 k-mesh, 5 steps): 43 to 50 s each on 16 vCPUs.", "r²SCAN relaxation in a fixed cell for the elastic constants, 2 runs (8 atoms, 5×5×5 k-mesh, 5 steps): 51 s to 1.8 min each on 4 vCPUs (AMD EPYC).", "Together these used 35 vCPU-minutes."]}}